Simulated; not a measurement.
{"formula": "VTc", "space_group": "Pm-3m", "property": "pair of antisites", "of": {"defect": "Tc and V on each other's sites", "charge": 0}, "method": {"name": "r²SCAN supercell, relaxed in a fixed cell", "program": "dft", "known_error": "It wasn't checked against measurement; in our tests larger cells changed it by up to 0.52 eV, and may change it by more where the two atoms aren't neighbours or leave their sites."}, "notes": ["Two nearby atoms of unlike elements, from among Tc and V, were exchanged in a supercell of 64 atoms that repeats every 10.4 Å, and all atoms were relaxed in the fixed cell."], "structure": {"cell": {"a": 3.006}, "sites": [["V", "1a", 0, 0, 0], ["Tc", "1b", 0.5, 0.5, 0.5]], "relaxed_in": "r²SCAN", "starting_structure": "a measured one from the Crystallography Open Database"}, "values": {"energy_to_exchange_two_nearby_atoms_eV": 1.26}, "ground_state": {"method": "r²SCAN", "program": "dft", "energy_above_hull_meV_per_atom": 0, "magnetic_order": "none"}, "notes_on_the_results": {"notes": ["The pair is Tc–V (2.60 Å), whose exchange takes 1.26 eV.", "The mean distance to the atoms that were nearest to each site goes from 2.60 to 2.59 Å with V on Tc's site (1 Tc and 7 V) and from 2.60 to 2.62 Å with Tc on V's site (1 V and 7 Tc, which end at 2.51 to 2.69 Å).", "A learned potential (PET-OMat) gave DFT its first guess, and found no other low minimum by pushing the atoms around this pair, leaving aside any in which it goes back."]}, "run_times": {"this_property": ["The learned potential PET-OMat, relaxations of a supercell with an antisite pair (64 atoms, 1 defect position): 30 s on 16 vCPUs (AMD EPYC).", "r²SCAN relaxation in a fixed cell, 2 runs (64 atoms, 3×3×3 k-mesh): 38 s (4 steps) and 40 s (3 steps) on 16 vCPUs (AMD EPYC).", "r²SCAN single point, 3 runs (64 atoms): from 95 s (3×3×3 k-mesh, spin-polarised) to 2.3 min (6×6×6 k-mesh) on 16 vCPUs (AMD EPYC), summing to 5.6 min.", "r²SCAN single point, 2 runs (2 atoms): 4 s (864 k-points) and 6 s (6,912 k-points) on 4 vCPUs (AMD EPYC).", "Together these used 2.0 vCPU-hours.", "Its runs, timed or not, include those on the perfect crystal."]}}